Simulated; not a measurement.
{"formula": "MgAl2O4", "space_group": "Pnma", "property": "effective masses", "method": {"name": "r²SCAN without spin–orbit coupling or phonons, as the bare bands' conductivity masses, averaged over each edge's carriers at 300 K", "program": "The DFT code and BoltzTraP2 26.3.1", "known_error": "In our tests against HSE06 with spin–orbit coupling, r²SCAN's mean masses were 8% off for the electrons of 12 semiconductors and 13% off for the holes of nine, which were mostly too light."}, "notes": ["A carrier's mass is the harmonic mean over directions.", "The distance to the next band is the least at one k-point, among the states within 0.1 eV of the edge.", "The remaining notes are on the crystal's structure and ground state.", "A crystal with this formula and space group has been made, but this one began from another, predicted structure, and needn't have the same arrangement of atoms.", "The gap in r²SCAN is typically 20 to 30% too narrow, by our tests."], "structure": {"cell": {"a": 9.198, "b": 3.009, "c": 9.711}, "sites": [["Mg", "4c", 0.16, 0.25, 0.2309], ["Al", "4c", 0.1083, 0.25, 0.5731], ["Al", "4c", 0.1121, 0.25, 0.9159], ["O", "4c", 0.0239, 0.25, 0.3931], ["O", "4c", 0.2034, 0.25, 0.7503], ["O", "4c", 0.2624, 0.25, 0.0288], ["O", "4c", 0.4897, 0.25, 0.3974]], "relaxed_in": "r²SCAN", "starting_structure": "a calculated one from the Open Quantum Materials Database"}, "values": {"electron_mass_mₑ": 0.4, "electron_masses_by_direction_mₑ": {"along b": 0.37, "along a": 0.4, "along c": 0.43}, "electron_density_of_states_mass_mₑ": 0.39, "effective_density_of_conduction_states_at_300_K_per_cm3": 6.2e+18, "conduction_bottom_at": "Γ", "distance_to_the_next_conduction_band_eV": 1.62, "hole_mass_mₑ": 1.6, "hole_masses_by_direction_mₑ": {"along c": 0.95, "along a": 1.6, "along b": 6.0}, "hole_density_of_states_mass_mₑ": 2.1, "effective_density_of_valence_states_at_300_K_per_cm3": 7.7e+19, "valence_top_at": "Γ", "distance_to_the_next_valence_band_eV": 0.12}, "ground_state": {"method": "r²SCAN", "program": "dft", "energy_above_hull_meV_per_atom": 83, "magnetic_order": "none"}, "notes_on_the_results": {"notes": ["The remaining notes are on the crystal's structure and ground state.", "The crystal lies 83 meV per atom above another structure of this formula, a measured one (COD 9005807) in space group Fd-3m."]}, "run_times": {"this_property": ["r²SCAN single point with band energies, 6 runs (28 atoms, 40 k-points): from 8 s (bands at 44 k-points) to 19 s (bands at 320 k-points) on 16 vCPUs (AMD EPYC), summing to 82 s.", "BoltzTraP2, band interpolation and Boltzmann transport (28 atoms, 5 bands, 417 irreducible k-points): 9 s on 4 vCPUs (AMD EPYC).", "Together these used 22 vCPU-minutes."]}}